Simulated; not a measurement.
{"formula": "C8H14O12Sr2", "space_group": "P2_1/c", "property": "infrared spectrum", "method": {"name": "r²SCAN+rVV10, from the harmonic vibrations at Γ and the Born charges, with the response to a field in r²SCAN", "program": "dft", "known_error": "In our tests of r²SCAN on 200 measured infrared and Raman lines of 41 crystals, half of the frequencies were within 1.6% and nine in ten within 7%, soft ones worst, but no intensity was compared with a measurement."}, "notes": ["By symmetry, the optical modes are 54Ag + 54Bg, seen in Raman spectra alone; and 53Au + 52Bu, seen in infrared spectra alone.", "Only a few kinds of bond are examined in naming a mode's motion, so it may also stretch others.", "The lines are at their harmonic, transverse frequencies. Stability away from Γ wasn't calculated. Intensities are areas, averaged over directions and for a mole of the formula as it's written. A relative one has the largest as 100, and is null where symmetry forbids the line. Brackets give the direction of the field that is absorbed. Only the main shares of the kinetic energy are given.", "Harmonic stretches of bonds to H lie several per cent above the real ones.", "The remaining notes are on the crystal's structure and ground state.", "The gap in r²SCAN+rVV10 is typically 20 to 30% too narrow, by our tests."], "caution": "Some of these results are doubtful; see the notes after them.", "structure": {"cell": {"a": 8.65, "b": 7.818, "c": 12.56, "beta": 127.55}, "sites": [["Sr", "4e", 0.1131, 0.0436, 0.3925], ["H", "4e", 0.0179, 0.573, 0.6196], ["H", "4e", 0.302, 0.6285, 0.609], ["H", "4e", 0.2901, 0.673, 0.3041], ["H", "4e", 0.3349, 0.0933, 0.1156], ["H", "4e", 0.3234, 0.5457, 0.2232], ["H", "4e", 0.3438, 0.1206, 0.8908], ["H", "4e", 0.4785, 0.2355, 0.5005], ["C", "4e", 0.0251, 0.1967, 0.0991], ["C", "4e", 0.0628, 0.016, 0.076], ["C", "4e", 0.2807, 0.5086, 0.6444], ["C", "4e", 0.4096, 0.5274, 0.7963], ["O", "4e", 0.015, 0.7208, 0.3208], ["O", "4e", 0.0305, 0.1835, 0.5342], ["O", "4e", 0.265, 0.5559, 0.2706], ["O", "4e", 0.3367, 0.5959, 0.848], ["O", "4e", 0.3481, 0.2161, 0.9427], ["O", "4e", 0.4145, 0.5179, 0.137]], "relaxed_in": "r²SCAN+rVV10", "starting_structure": "a measured one from the Crystallography Open Database"}, "values": {"infrared_active_lines": 105, "strongest_line_cm-1": 3228, "its_intensity_km_per_mol": 3722, "total_intensity_km_per_mol": 20288, "highest_polar_longitudinal_frequency_cm-1": 3639, "lines": [{"frequency_cm-1": 62, "symmetry": "Bg", "relative_intensity": null, "raman_active": true, "kinetic_energy": "O 64%, Sr 26%"}, {"frequency_cm-1": 63, "symmetry": "Au (∥ b)", "relative_intensity": 0, "raman_active": false, "kinetic_energy": "Sr 41%, O 39%, C 17%"}, {"frequency_cm-1": 76, "symmetry": "Bg", "relative_intensity": null, "raman_active": true, "kinetic_energy": "O 61%, Sr 19%, C 16%"}, {"frequency_cm-1": 77, "symmetry": "Bu (⊥ b)", "relative_intensity": 0, "raman_active": false, "kinetic_energy": "Sr 40%, O 35%, C 20%"}, {"frequency_cm-1": 79, "symmetry": "Ag", "relative_intensity": null, "raman_active": true, "kinetic_energy": "O 64%, Sr 20%"}, {"frequency_cm-1": 88, "symmetry": "Au (∥ b)", "relative_intensity": 0, "raman_active": false, "kinetic_energy": "O 57%, Sr 19%, C 19%"}, {"frequency_cm-1": 92, "symmetry": "Ag", "relative_intensity": null, "raman_active": true, "kinetic_energy": "O 52%, Sr 35%"}, {"frequency_cm-1": 95, "symmetry": "Ag", "relative_intensity": null, "raman_active": true, "kinetic_energy": "O 57%, Sr 40%"}, {"frequency_cm-1": 97, "symmetry": "Bu (⊥ b)", "relative_intensity": 0, "raman_active": false, "kinetic_energy": "O 75%, C 20%"}, {"frequency_cm-1": 97, "symmetry": "Au (∥ b)", "relative_intensity": 0, "raman_active": false, "kinetic_energy": "O 74%", "motion": "shifts H₂O groups"}, {"frequency_cm-1": 103, "symmetry": "Bg", "relative_intensity": null, "raman_active": true, "kinetic_energy": "O 61%, Sr 35%"}, {"frequency_cm-1": 104, "symmetry": "Ag", "relative_intensity": null, "raman_active": true, "kinetic_energy": "O 47%, Sr 44%"}, {"frequency_cm-1": 104, "symmetry": "Au (∥ b)", "relative_intensity": 0, "raman_active": false, "kinetic_energy": "O 61%, Sr 18%, C 16%"}, {"frequency_cm-1": 105, "symmetry": "Bu (⊥ b)", "relative_intensity": 0, "raman_active": false, "kinetic_energy": "O 80%", "motion": "shifts H₂O groups"}, {"frequency_cm-1": 115, "symmetry": "Au (∥ b)", "relative_intensity": 0, "raman_active": false, "kinetic_energy": "O 56%, Sr 32%"}, {"frequency_cm-1": 116, "symmetry": "Bu (⊥ b)", "relative_intensity": 0, "raman_active": false, "kinetic_energy": "O 88%", "motion": "bends C₈H₆O₈ groups"}, {"frequency_cm-1": 118, "symmetry": "Bg", "relative_intensity": null, "raman_active": true, "kinetic_energy": "O 63%, Sr 22%"}, {"frequency_cm-1": 119, "symmetry": "Ag", "relative_intensity": null, "raman_active": true, "kinetic_energy": "O 54%, C 25%", "motion": "turns C₈H₆O₈ groups"}, {"frequency_cm-1": 120, "symmetry": "Bg", "relative_intensity": null, "raman_active": true, "kinetic_energy": "O 55%, Sr 36%"}, {"frequency_cm-1": 123, "symmetry": "Ag", "relative_intensity": null, "raman_active": true, "kinetic_energy": "Sr 56%, O 35%"}, {"frequency_cm-1": 128, "symmetry": "Bg", "relative_intensity": null, "raman_active": true, "kinetic_energy": "O 66%", "motion": "bends C₈H₆O₈ groups"}, {"frequency_cm-1": 134, "symmetry": "Ag", "relative_intensity": null, "raman_active": true, "kinetic_energy": "O 79%"}, {"frequency_cm-1": 135, "symmetry": "Bu (⊥ b)", "relative_intensity": 1, "raman_active": false, "kinetic_energy": "O 64%, Sr 22%"}, {"frequency_cm-1": 135, "symmetry": "Au (∥ b)", "relative_intensity": 0, "raman_active": false, "kinetic_energy": "O 49%, C 32%", "motion": "bends C₈H₆O₈ groups"}, {"frequency_cm-1": 140, "symmetry": "Ag", "relative_intensity": null, "raman_active": true, "kinetic_energy": "O 79%", "motion": "shifts H₂O groups"}, {"frequency_cm-1": 143, "symmetry": "Bg", "relative_intensity": null, "raman_active": true, "kinetic_energy": "Sr 52%, O 38%"}, {"frequency_cm-1": 144, "symmetry": "Au (∥ b)", "relative_intensity": 0, "raman_active": false, "kinetic_energy": "O 78%"}, {"frequency_cm-1": 149, "symmetry": "Bu (⊥ b)", "relative_intensity": 0, "raman_active": false, "kinetic_energy": "O 52%, C 28%", "motion": "bends C₈H₆O₈ groups"}, {"frequency_cm-1": 149, "symmetry": "Au (∥ b)", "relative_intensity": 0, "raman_active": false, "kinetic_energy": "O 61%, C 29%"}, {"frequency_cm-1": 154, "symmetry": "Bu (⊥ b)", "relative_intensity": 4, "raman_active": false, "kinetic_energy": "O 42%, Sr 39%, C 16%"}, {"frequency_cm-1": 157, "symmetry": "Bg", "relative_intensity": null, "raman_active": true, "kinetic_energy": "O 63%, Sr 28%"}, {"frequency_cm-1": 160, "symmetry": "Ag", "relative_intensity": null, "raman_active": true, "kinetic_energy": "O 80%"}, {"frequency_cm-1": 161, "symmetry": "Au (∥ b)", "relative_intensity": 1, "raman_active": false, "kinetic_energy": "O 51%, Sr 29%"}, {"frequency_cm-1": 168, "symmetry": "Bu (⊥ b)", "relative_intensity": 0, "raman_active": false, "kinetic_energy": "Sr 45%, O 32%, C 18%"}, {"frequency_cm-1": 171, "symmetry": "Bg", "relative_intensity": null, "raman_active": true, "kinetic_energy": "O 61%, C 17%", "motion": "bends C₈H₆O₈ groups"}, {"frequency_cm-1": 172, "symmetry": "Au (∥ b)", "relative_intensity": 0, "raman_active": false, "kinetic_energy": "O 65%, Sr 21%"}, {"frequency_cm-1": 181, "symmetry": "Bu (⊥ b)", "relative_intensity": 0, "raman_active": false, "kinetic_energy": "O 72%, C 20%", "motion": "bends C₈H₆O₈ groups"}, {"frequency_cm-1": 182, "symmetry": "Bg", "relative_intensity": null, "raman_active": true, "kinetic_energy": "O 69%, Sr 18%"}, {"frequency_cm-1": 187, "symmetry": "Au (∥ b)", "relative_intensity": 0, "raman_active": false, "kinetic_energy": "O 49%, Sr 24%, C 20%"}, {"frequency_cm-1": 189, "symmetry": "Ag", "relative_intensity": null, "raman_active": true, "kinetic_energy": "O 79%"}, {"frequency_cm-1": 190, "symmetry": "Bu (⊥ b)", "relative_intensity": 0, "raman_active": false, "kinetic_energy": "O 73%", "motion": "bends C₈H₆O₈ groups"}, {"frequency_cm-1": 195, "symmetry": "Bu (⊥ b)", "relative_intensity": 1, "raman_active": false, "kinetic_energy": "O 72%", "motion": "shifts H₂O groups"}, {"frequency_cm-1": 197, "symmetry": "Ag", "relative_intensity": null, "raman_active": true, "kinetic_energy": "O 49%, C 27%", "motion": "bends C₈H₆O₈ groups"}, {"frequency_cm-1": 200, "symmetry": "Bg", "relative_intensity": null, "raman_active": true, "kinetic_energy": "O 83%"}, {"frequency_cm-1": 204, "symmetry": "Bg", "relative_intensity": null, "raman_active": true, "kinetic_energy": "O 73%, C 16%"}, {"frequency_cm-1": 215, "symmetry": "Au (∥ b)", "relative_intensity": 0, "raman_active": false, "kinetic_energy": "O 79%"}, {"frequency_cm-1": 218, "symmetry": "Bu (⊥ b)", "relative_intensity": 3, "raman_active": false, "kinetic_energy": "O 77%"}, {"frequency_cm-1": 219, "symmetry": "Ag", "relative_intensity": null, "raman_active": true, "kinetic_energy": "O 75%", "motion": "turns C₈H₆O₈ groups"}, {"frequency_cm-1": 222, "symmetry": "Ag", "relative_intensity": null, "raman_active": true, "kinetic_energy": "O 69%"}, {"frequency_cm-1": 222, "symmetry": "Au (∥ b)", "relative_intensity": 1, "raman_active": false, "kinetic_energy": "O 72%"}, {"frequency_cm-1": 224, "symmetry": "Bg", "relative_intensity": null, "raman_active": true, "kinetic_energy": "O 71%, C 16%"}, {"frequency_cm-1": 233, "symmetry": "Au (∥ b)", "relative_intensity": 0, "raman_active": false, "kinetic_energy": "O 86%"}, {"frequency_cm-1": 235, "symmetry": "Ag", "relative_intensity": null, "raman_active": true, "kinetic_energy": "O 72%"}, {"frequency_cm-1": 235, "symmetry": "Bu (⊥ b)", "relative_intensity": 1, "raman_active": false, "kinetic_energy": "O 80%"}, {"frequency_cm-1": 239, "symmetry": "Bg", "relative_intensity": null, "raman_active": true, "kinetic_energy": "O 62%, C 26%", "motion": "bends C₈H₆O₈ groups"}, {"frequency_cm-1": 243, "symmetry": "Ag", "relative_intensity": null, "raman_active": true, "kinetic_energy": "O 77%"}, {"frequency_cm-1": 248, "symmetry": "Au (∥ b)", "relative_intensity": 4, "raman_active": false, "kinetic_energy": "O 85%", "motion": "shifts H₂O groups"}, {"frequency_cm-1": 254, "symmetry": "Bu (⊥ b)", "relative_intensity": 3, "raman_active": false, "kinetic_energy": "O 75%", "motion": "shifts H₂O groups"}, {"frequency_cm-1": 260, "symmetry": "Bg", "relative_intensity": null, "raman_active": true, "kinetic_energy": "O 75%", "motion": "shifts H₂O groups"}, {"frequency_cm-1": 261, "symmetry": "Au (∥ b)", "relative_intensity": 0, "raman_active": false, "kinetic_energy": "O 78%"}, {"frequency_cm-1": 268, "symmetry": "Bu (⊥ b)", "relative_intensity": 3, "raman_active": false, "kinetic_energy": "O 79%"}, {"frequency_cm-1": 277, "symmetry": "Au (∥ b)", "relative_intensity": 0, "raman_active": false, "kinetic_energy": "O 54%, C 25%, H 20%", "motion": "bends C₈H₆O₈ groups"}, {"frequency_cm-1": 278, "symmetry": "Bu (⊥ b)", "relative_intensity": 1, "raman_active": false, "kinetic_energy": "O 52%, C 25%, H 16%", "motion": "bends C₈H₆O₈ groups"}, {"frequency_cm-1": 280, "symmetry": "Ag", "relative_intensity": null, "raman_active": true, "kinetic_energy": "O 83%", "motion": "shifts H₂O groups"}, {"frequency_cm-1": 286, "symmetry": "Bg", "relative_intensity": null, "raman_active": true, "kinetic_energy": "O 79%"}, {"frequency_cm-1": 291, "symmetry": "Ag", "relative_intensity": null, "raman_active": true, "kinetic_energy": "O 77%", "motion": "shifts H₂O groups"}, {"frequency_cm-1": 293, "symmetry": "Bg", "relative_intensity": null, "raman_active": true, "kinetic_energy": "O 74%", "motion": "shifts H₂O groups"}, {"frequency_cm-1": 296, "symmetry": "Bu (⊥ b)", "relative_intensity": 0, "raman_active": false, "kinetic_energy": "O 84%", "motion": "shifts H₂O groups"}, {"frequency_cm-1": 297, "symmetry": "Au (∥ b)", "relative_intensity": 0, "raman_active": false, "kinetic_energy": "O 75%", "motion": "shifts H₂O groups"}, {"frequency_cm-1": 314, "symmetry": "Ag", "relative_intensity": null, "raman_active": true, "kinetic_energy": "O 59%, C 33%", "motion": "bends C₈H₆O₈ groups"}, {"frequency_cm-1": 319, "symmetry": "Bg", "relative_intensity": null, "raman_active": true, "kinetic_energy": "O 65%, C 27%", "motion": "bends C₈H₆O₈ groups"}, {"frequency_cm-1": 345, "symmetry": "Bu (⊥ b)", "relative_intensity": 1, "raman_active": false, "kinetic_energy": "O 57%, C 34%", "motion": "bends C₈H₆O₈ groups"}, {"frequency_cm-1": 346, "symmetry": "Au (∥ b)", "relative_intensity": 0, "raman_active": false, "kinetic_energy": "O 63%, C 27%", "motion": "bends C₈H₆O₈ groups"}, {"frequency_cm-1": 348, "symmetry": "Bg", "relative_intensity": null, "raman_active": true, "kinetic_energy": "O 66%, C 25%", "motion": "bends C₈H₆O₈ groups"}, {"frequency_cm-1": 349, "symmetry": "Ag", "relative_intensity": null, "raman_active": true, "kinetic_energy": "O 65%, C 25%", "motion": "bends C₈H₆O₈ groups"}, {"frequency_cm-1": 417, "symmetry": "Ag", "relative_intensity": null, "raman_active": true, "kinetic_energy": "O 76%, C 18%", "motion": "bends C₈H₆O₈ groups"}, {"frequency_cm-1": 421, "symmetry": "Bg", "relative_intensity": null, "raman_active": true, "kinetic_energy": "O 75%, C 19%", "motion": "bends C₈H₆O₈ groups"}, {"frequency_cm-1": 470, "symmetry": "Bg", "relative_intensity": null, "raman_active": true, "kinetic_energy": "H 78%", "motion": "turns H₂O groups"}, {"frequency_cm-1": 472, "symmetry": "Ag", "relative_intensity": null, "raman_active": true, "kinetic_energy": "H 80%", "motion": "turns H₂O groups"}, {"frequency_cm-1": 498, "symmetry": "Bu (⊥ b)", "relative_intensity": 12, "raman_active": false, "kinetic_energy": "H 36%, O 36%, C 27%", "motion": "bends C₈H₆O₈ groups"}, {"frequency_cm-1": 500, "symmetry": "Au (∥ b)", "relative_intensity": 0, "raman_active": false, "kinetic_energy": "O 45%, C 36%, H 19%", "motion": "bends C₈H₆O₈ groups"}, {"frequency_cm-1": 511, "symmetry": "Bu (⊥ b)", "relative_intensity": 12, "raman_active": false, "kinetic_energy": "H 73%, O 18%", "motion": "turns H₂O groups"}, {"frequency_cm-1": 525, "symmetry": "Ag", "relative_intensity": null, "raman_active": true, "kinetic_energy": "O 36%, C 33%, H 31%", "motion": "bends C₈H₆O₈ groups"}, {"frequency_cm-1": 526, "symmetry": "Bg", "relative_intensity": null, "raman_active": true, "kinetic_energy": "O 37%, C 32%, H 31%", "motion": "bends C₈H₆O₈ groups"}, {"frequency_cm-1": 528, "symmetry": "Au (∥ b)", "relative_intensity": 2, "raman_active": false, "kinetic_energy": "H 93%", "motion": "turns H₂O groups"}, {"frequency_cm-1": 562, "symmetry": "Ag", "relative_intensity": null, "raman_active": true, "kinetic_energy": "H 92%", "motion": "turns H₂O groups"}, {"frequency_cm-1": 567, "symmetry": "Bg", "relative_intensity": null, "raman_active": true, "kinetic_energy": "H 91%", "motion": "turns H₂O groups"}, {"frequency_cm-1": 570, "symmetry": "Bu (⊥ b)", "relative_intensity": 1, "raman_active": false, "kinetic_energy": "C 37%, O 32%, H 31%", "motion": "bends C₈H₆O₈ groups"}, {"frequency_cm-1": 572, "symmetry": "Au (∥ b)", "relative_intensity": 0, "raman_active": false, "kinetic_energy": "C 46%, O 36%, H 19%", "motion": "bends C₈H₆O₈ groups"}, {"frequency_cm-1": 580, "symmetry": "Au (∥ b)", "relative_intensity": 5, "raman_active": false, "kinetic_energy": "H 60%, C 22%, O 19%"}, {"frequency_cm-1": 586, "symmetry": "Bu (⊥ b)", "relative_intensity": 2, "raman_active": false, "kinetic_energy": "H 50%, C 28%, O 21%", "motion": "bends C₈H₆O₈ groups"}, {"frequency_cm-1": 593, "symmetry": "Au (∥ b)", "relative_intensity": 0, "raman_active": false, "kinetic_energy": "H 75%", "motion": "turns H₂O groups"}, {"frequency_cm-1": 594, "symmetry": "Bu (⊥ b)", "relative_intensity": 2, "raman_active": false, "kinetic_energy": "H 68%, O 16%, C 15%", "motion": "turns H₂O groups"}, {"frequency_cm-1": 597, "symmetry": "Bu (⊥ b)", "relative_intensity": 3, "raman_active": false, "kinetic_energy": "H 73%", "motion": "turns H₂O groups"}, {"frequency_cm-1": 605, "symmetry": "Au (∥ b)", "relative_intensity": 0, "raman_active": false, "kinetic_energy": "H 69%, C 16%, O 15%", "motion": "turns H₂O groups"}, {"frequency_cm-1": 624, "symmetry": "Ag", "relative_intensity": null, "raman_active": true, "kinetic_energy": "H 42%, C 38%, O 20%", "motion": "bends C₈H₆O₈ groups"}, {"frequency_cm-1": 627, "symmetry": "Bg", "relative_intensity": null, "raman_active": true, "kinetic_energy": "C 45%, H 34%, O 22%", "motion": "bends C₈H₆O₈ groups"}, {"frequency_cm-1": 639, "symmetry": "Ag", "relative_intensity": null, "raman_active": true, "kinetic_energy": "H 74%", "motion": "turns H₂O groups"}, {"frequency_cm-1": 644, "symmetry": "Bg", "relative_intensity": null, "raman_active": true, "kinetic_energy": "H 87%", "motion": "turns H₂O groups"}, {"frequency_cm-1": 671, "symmetry": "Bu (⊥ b)", "relative_intensity": 0, "raman_active": false, "kinetic_energy": "O 43%, C 40%, H 17%", "motion": "bends C₈H₆O₈ groups"}, {"frequency_cm-1": 674, "symmetry": "Au (∥ b)", "relative_intensity": 4, "raman_active": false, "kinetic_energy": "O 45%, C 42%", "motion": "bends C₈H₆O₈ groups"}, {"frequency_cm-1": 693, "symmetry": "Au (∥ b)", "relative_intensity": 5, "raman_active": false, "kinetic_energy": "H 88%", "motion": "turns H₂O groups"}, {"frequency_cm-1": 701, "symmetry": "Bu (⊥ b)", "relative_intensity": 8, "raman_active": false, "kinetic_energy": "H 82%", "motion": "turns H₂O groups"}, {"frequency_cm-1": 706, "symmetry": "Bg", "relative_intensity": null, "raman_active": true, "kinetic_energy": "O 42%, C 38%, H 20%", "motion": "bends C₈H₆O₈ groups"}, {"frequency_cm-1": 707, "symmetry": "Ag", "relative_intensity": null, "raman_active": true, "kinetic_energy": "O 42%, C 38%, H 20%", "motion": "bends C₈H₆O₈ groups"}, {"frequency_cm-1": 735, "symmetry": "Au (∥ b)", "relative_intensity": 0, "raman_active": false, "kinetic_energy": "C 47%, O 38%", "motion": "bends C₈H₆O₈ groups"}, {"frequency_cm-1": 737, "symmetry": "Bu (⊥ b)", "relative_intensity": 0, "raman_active": false, "kinetic_energy": "C 46%, O 37%, H 17%", "motion": "bends C₈H₆O₈ groups"}, {"frequency_cm-1": 747, "symmetry": "Ag", "relative_intensity": null, "raman_active": true, "kinetic_energy": "H 77%", "motion": "turns H₂O groups"}, {"frequency_cm-1": 752, "symmetry": "Bg", "relative_intensity": null, "raman_active": true, "kinetic_energy": "H 64%, O 18%, C 18%", "motion": "turns H₂O groups"}, {"frequency_cm-1": 765, "symmetry": "Ag", "relative_intensity": null, "raman_active": true, "kinetic_energy": "C 43%, O 31%, H 27%", "motion": "bends C₈H₆O₈ groups"}, {"frequency_cm-1": 766, "symmetry": "Bg", "relative_intensity": null, "raman_active": true, "kinetic_energy": "C 45%, H 30%, O 25%", "motion": "bends C₈H₆O₈ groups"}, {"frequency_cm-1": 787, "symmetry": "Ag", "relative_intensity": null, "raman_active": true, "kinetic_energy": "C 65%, O 19%, H 16%", "motion": "bends C₈H₆O₈ groups"}, {"frequency_cm-1": 790, "symmetry": "Bg", "relative_intensity": null, "raman_active": true, "kinetic_energy": "C 63%, O 19%, H 18%", "motion": "bends C₈H₆O₈ groups"}, {"frequency_cm-1": 803, "symmetry": "Ag", "relative_intensity": null, "raman_active": true, "kinetic_energy": "H 89%", "motion": "turns H₂O groups"}, {"frequency_cm-1": 806, "symmetry": "Bu (⊥ b)", "relative_intensity": 0, "raman_active": false, "kinetic_energy": "C 62%, H 27%", "motion": "bends C₈H₆O₈ groups"}, {"frequency_cm-1": 807, "symmetry": "Au (∥ b)", "relative_intensity": 0, "raman_active": false, "kinetic_energy": "C 69%, H 19%", "motion": "bends C₈H₆O₈ groups"}, {"frequency_cm-1": 812, "symmetry": "Bg", "relative_intensity": null, "raman_active": true, "kinetic_energy": "H 93%", "motion": "turns H₂O groups"}, {"frequency_cm-1": 817, "symmetry": "Au (∥ b)", "relative_intensity": 2, "raman_active": false, "kinetic_energy": "H 92%", "motion": "turns H₂O groups"}, {"frequency_cm-1": 819, "symmetry": "Bu (⊥ b)", "relative_intensity": 6, "raman_active": false, "kinetic_energy": "H 83%", "motion": "turns H₂O groups"}, {"frequency_cm-1": 894, "symmetry": "Bu (⊥ b)", "relative_intensity": 0, "raman_active": false, "kinetic_energy": "C 43%, O 37%, H 20%"}, {"frequency_cm-1": 896, "symmetry": "Au (∥ b)", "relative_intensity": 2, "raman_active": false, "kinetic_energy": "C 46%, O 40%", "motion": "bends C₈H₆O₈ groups"}, {"frequency_cm-1": 902, "symmetry": "Ag", "relative_intensity": null, "raman_active": true, "kinetic_energy": "C 46%, O 30%, H 24%", "motion": "bends C₈H₆O₈ groups"}, {"frequency_cm-1": 903, "symmetry": "Bg", "relative_intensity": null, "raman_active": true, "kinetic_energy": "C 47%, O 32%, H 22%", "motion": "bends C₈H₆O₈ groups"}, {"frequency_cm-1": 915, "symmetry": "Au (∥ b)", "relative_intensity": 2, "raman_active": false, "kinetic_energy": "H 77%", "motion": "turns H₂O groups"}, {"frequency_cm-1": 918, "symmetry": "Bg", "relative_intensity": null, "raman_active": true, "kinetic_energy": "H 82%", "motion": "turns H₂O groups"}, {"frequency_cm-1": 919, "symmetry": "Bu (⊥ b)", "relative_intensity": 2, "raman_active": false, "kinetic_energy": "H 73%", "motion": "turns H₂O groups"}, {"frequency_cm-1": 921, "symmetry": "Ag", "relative_intensity": null, "raman_active": true, "kinetic_energy": "H 89%", "motion": "turns H₂O groups"}, {"frequency_cm-1": 932, "symmetry": "Bu (⊥ b)", "relative_intensity": 4, "raman_active": false, "kinetic_energy": "O 40%, C 34%, H 27%"}, {"frequency_cm-1": 933, "symmetry": "Au (∥ b)", "relative_intensity": 0, "raman_active": false, "kinetic_energy": "O 40%, C 32%, H 28%"}, {"frequency_cm-1": 945, "symmetry": "Ag", "relative_intensity": null, "raman_active": true, "kinetic_energy": "O 45%, C 40%", "motion": "stretches C–C"}, {"frequency_cm-1": 949, "symmetry": "Bg", "relative_intensity": null, "raman_active": true, "kinetic_energy": "O 43%, C 34%, H 22%", "motion": "stretches C–C"}, {"frequency_cm-1": 1011, "symmetry": "Au (∥ b)", "relative_intensity": 0, "raman_active": false, "kinetic_energy": "C 61%, H 21%, O 18%", "motion": "bends C₈H₆O₈ groups"}, {"frequency_cm-1": 1012, "symmetry": "Bu (⊥ b)", "relative_intensity": 0, "raman_active": false, "kinetic_energy": "C 61%, H 22%, O 18%", "motion": "bends C₈H₆O₈ groups"}, {"frequency_cm-1": 1026, "symmetry": "Ag", "relative_intensity": null, "raman_active": true, "kinetic_energy": "C 57%, H 25%, O 18%", "motion": "bends C₈H₆O₈ groups"}, {"frequency_cm-1": 1026, "symmetry": "Bg", "relative_intensity": null, "raman_active": true, "kinetic_energy": "C 56%, H 25%, O 18%", "motion": "bends C₈H₆O₈ groups"}, {"frequency_cm-1": 1051, "symmetry": "Au (∥ b)", "relative_intensity": 0, "raman_active": false, "kinetic_energy": "C 72%, H 23%", "motion": "stretches C–C"}, {"frequency_cm-1": 1051, "symmetry": "Bu (⊥ b)", "relative_intensity": 0, "raman_active": false, "kinetic_energy": "C 72%, H 23%", "motion": "stretches C–C"}, {"frequency_cm-1": 1095, "symmetry": "Ag", "relative_intensity": null, "raman_active": true, "kinetic_energy": "C 77%, H 21%", "motion": "stretches C–C antisymmetrically"}, {"frequency_cm-1": 1095, "symmetry": "Bg", "relative_intensity": null, "raman_active": true, "kinetic_energy": "C 78%, H 21%", "motion": "stretches C–C antisymmetrically"}, {"frequency_cm-1": 1097, "symmetry": "Ag", "relative_intensity": null, "raman_active": true, "kinetic_energy": "C 72%, H 22%", "motion": "stretches C–C"}, {"frequency_cm-1": 1098, "symmetry": "Bg", "relative_intensity": null, "raman_active": true, "kinetic_energy": "C 72%, H 22%", "motion": "stretches C–C"}, {"frequency_cm-1": 1184, "symmetry": "Au (∥ b)", "relative_intensity": 0, "raman_active": false, "kinetic_energy": "H 84%", "motion": "bends C₈H₆O₈ groups"}, {"frequency_cm-1": 1184, "symmetry": "Bu (⊥ b)", "relative_intensity": 1, "raman_active": false, "kinetic_energy": "H 84%", "motion": "bends C₈H₆O₈ groups"}, {"frequency_cm-1": 1206, "symmetry": "Ag", "relative_intensity": null, "raman_active": true, "kinetic_energy": "H 78%, C 19%", "motion": "bends C₈H₆O₈ groups"}, {"frequency_cm-1": 1208, "symmetry": "Bg", "relative_intensity": null, "raman_active": true, "kinetic_energy": "H 78%, C 20%", "motion": "bends C₈H₆O₈ groups"}, {"frequency_cm-1": 1228, "symmetry": "Au (∥ b)", "relative_intensity": 0, "raman_active": false, "kinetic_energy": "H 79%, C 18%", "motion": "bends C₈H₆O₈ groups"}, {"frequency_cm-1": 1229, "symmetry": "Bu (⊥ b)", "relative_intensity": 1, "raman_active": false, "kinetic_energy": "H 78%, C 18%", "motion": "bends C₈H₆O₈ groups"}, {"frequency_cm-1": 1291, "symmetry": "Au (∥ b)", "relative_intensity": 0, "raman_active": false, "kinetic_energy": "H 71%, C 22%", "motion": "bends C₈H₆O₈ groups"}, {"frequency_cm-1": 1291, "symmetry": "Bu (⊥ b)", "relative_intensity": 1, "raman_active": false, "kinetic_energy": "H 71%, C 22%", "motion": "bends C₈H₆O₈ groups"}, {"frequency_cm-1": 1293, "symmetry": "Ag", "relative_intensity": null, "raman_active": true, "kinetic_energy": "H 69%, C 25%", "motion": "bends C₈H₆O₈ groups"}, {"frequency_cm-1": 1294, "symmetry": "Bg", "relative_intensity": null, "raman_active": true, "kinetic_energy": "H 71%, C 24%", "motion": "bends C₈H₆O₈ groups"}, {"frequency_cm-1": 1340, "symmetry": "Ag", "relative_intensity": null, "raman_active": true, "kinetic_energy": "H 67%, C 30%", "motion": "bends C₈H₆O₈ groups"}, {"frequency_cm-1": 1341, "symmetry": "Bg", "relative_intensity": null, "raman_active": true, "kinetic_energy": "H 68%, C 29%", "motion": "bends C₈H₆O₈ groups"}, {"frequency_cm-1": 1346, "symmetry": "Ag", "relative_intensity": null, "raman_active": true, "kinetic_energy": "H 65%, C 29%", "motion": "bends C₈H₆O₈ groups"}, {"frequency_cm-1": 1349, "symmetry": "Au (∥ b)", "relative_intensity": 0, "raman_active": false, "kinetic_energy": "H 63%, C 29%", "motion": "bends C₈H₆O₈ groups"}, {"frequency_cm-1": 1349, "symmetry": "Bg", "relative_intensity": null, "raman_active": true, "kinetic_energy": "H 66%, C 29%", "motion": "bends C₈H₆O₈ groups"}, {"frequency_cm-1": 1350, "symmetry": "Bu (⊥ b)", "relative_intensity": 4, "raman_active": false, "kinetic_energy": "H 65%, C 28%", "motion": "bends C₈H₆O₈ groups"}, {"frequency_cm-1": 1405, "symmetry": "Bu (⊥ b)", "relative_intensity": 21, "raman_active": false, "kinetic_energy": "C 54%, O 28%, H 18%", "motion": "stretches C–O symmetrically"}, {"frequency_cm-1": 1407, "symmetry": "Au (∥ b)", "relative_intensity": 4, "raman_active": false, "kinetic_energy": "C 57%, O 28%, H 15%", "motion": "stretches C–O symmetrically"}, {"frequency_cm-1": 1409, "symmetry": "Ag", "relative_intensity": null, "raman_active": true, "kinetic_energy": "C 53%, O 26%, H 21%", "motion": "stretches C–O symmetrically"}, {"frequency_cm-1": 1420, "symmetry": "Bg", "relative_intensity": null, "raman_active": true, "kinetic_energy": "C 41%, H 39%, O 20%"}, {"frequency_cm-1": 1429, "symmetry": "Au (∥ b)", "relative_intensity": 10, "raman_active": false, "kinetic_energy": "H 41%, C 38%, O 20%"}, {"frequency_cm-1": 1429, "symmetry": "Bu (⊥ b)", "relative_intensity": 4, "raman_active": false, "kinetic_energy": "C 40%, H 39%, O 21%"}, {"frequency_cm-1": 1436, "symmetry": "Ag", "relative_intensity": null, "raman_active": true, "kinetic_energy": "H 68%, C 22%", "motion": "bends C₈H₆O₈ groups"}, {"frequency_cm-1": 1438, "symmetry": "Bg", "relative_intensity": null, "raman_active": true, "kinetic_energy": "H 45%, C 36%, O 19%"}, {"frequency_cm-1": 1442, "symmetry": "Au (∥ b)", "relative_intensity": 10, "raman_active": false, "kinetic_energy": "H 46%, C 37%, O 17%"}, {"frequency_cm-1": 1444, "symmetry": "Bu (⊥ b)", "relative_intensity": 2, "raman_active": false, "kinetic_energy": "H 45%, C 37%, O 17%"}, {"frequency_cm-1": 1463, "symmetry": "Ag", "relative_intensity": null, "raman_active": true, "kinetic_energy": "C 60%, O 30%", "motion": "stretches C–O symmetrically"}, {"frequency_cm-1": 1464, "symmetry": "Bg", "relative_intensity": null, "raman_active": true, "kinetic_energy": "C 58%, O 28%", "motion": "stretches C–O symmetrically"}, {"frequency_cm-1": 1543, "symmetry": "Ag", "relative_intensity": null, "raman_active": true, "kinetic_energy": "C 56%, H 23%, O 21%", "motion": "stretches C–O antisymmetrically"}, {"frequency_cm-1": 1547, "symmetry": "Bg", "relative_intensity": null, "raman_active": true, "kinetic_energy": "C 49%, H 32%, O 19%", "motion": "stretches C–O antisymmetrically"}, {"frequency_cm-1": 1557, "symmetry": "Au (∥ b)", "relative_intensity": 4, "raman_active": false, "kinetic_energy": "C 53%, H 27%, O 20%", "motion": "stretches C–O antisymmetrically"}, {"frequency_cm-1": 1561, "symmetry": "Bu (⊥ b)", "relative_intensity": 90, "raman_active": false, "kinetic_energy": "C 60%, O 23%, H 17%", "motion": "stretches C–O antisymmetrically"}, {"frequency_cm-1": 1580, "symmetry": "Bu (⊥ b)", "relative_intensity": 7, "raman_active": false, "kinetic_energy": "H 69%, C 19%", "motion": "bends H₂O groups"}, {"frequency_cm-1": 1582, "symmetry": "Ag", "relative_intensity": null, "raman_active": true, "kinetic_energy": "H 66%, C 22%", "motion": "bends H₂O groups"}, {"frequency_cm-1": 1585, "symmetry": "Bg", "relative_intensity": null, "raman_active": true, "kinetic_energy": "H 60%, C 26%", "motion": "bends H₂O groups"}, {"frequency_cm-1": 1586, "symmetry": "Au (∥ b)", "relative_intensity": 0, "raman_active": false, "kinetic_energy": "H 72%, C 17%", "motion": "bends H₂O groups"}, {"frequency_cm-1": 1591, "symmetry": "Bu (⊥ b)", "relative_intensity": 17, "raman_active": false, "kinetic_energy": "C 59%, O 23%, H 19%", "motion": "stretches C–O antisymmetrically"}, {"frequency_cm-1": 1604, "symmetry": "Au (∥ b)", "relative_intensity": 13, "raman_active": false, "kinetic_energy": "C 69%, O 27%", "motion": "stretches C–O antisymmetrically"}, {"frequency_cm-1": 1608, "symmetry": "Ag", "relative_intensity": null, "raman_active": true, "kinetic_energy": "C 60%, O 24%, H 16%", "motion": "stretches C–O antisymmetrically"}, {"frequency_cm-1": 1625, "symmetry": "Bg", "relative_intensity": null, "raman_active": true, "kinetic_energy": "C 60%, O 24%, H 16%", "motion": "stretches C–O antisymmetrically"}, {"frequency_cm-1": 1656, "symmetry": "Au (∥ b)", "relative_intensity": 2, "raman_active": false, "kinetic_energy": "H 92%", "motion": "bends H₂O groups"}, {"frequency_cm-1": 1659, "symmetry": "Bu (⊥ b)", "relative_intensity": 0, "raman_active": false, "kinetic_energy": "H 88%", "motion": "bends H₂O groups"}, {"frequency_cm-1": 1662, "symmetry": "Ag", "relative_intensity": null, "raman_active": true, "kinetic_energy": "H 91%", "motion": "bends H₂O groups"}, {"frequency_cm-1": 1667, "symmetry": "Bg", "relative_intensity": null, "raman_active": true, "kinetic_energy": "H 87%", "motion": "bends H₂O groups"}, {"frequency_cm-1": 2987, "symmetry": "Ag", "relative_intensity": null, "raman_active": true, "kinetic_energy": "H 94%", "motion": "stretches C–H"}, {"frequency_cm-1": 2987, "symmetry": "Au (∥ b)", "relative_intensity": 0, "raman_active": false, "kinetic_energy": "H 94%", "motion": "stretches C–H"}, {"frequency_cm-1": 2987, "symmetry": "Bg", "relative_intensity": null, "raman_active": true, "kinetic_energy": "H 94%", "motion": "stretches C–H"}, {"frequency_cm-1": 2987, "symmetry": "Bu (⊥ b)", "relative_intensity": 0, "raman_active": false, "kinetic_energy": "H 94%", "motion": "stretches C–H"}, {"frequency_cm-1": 3049, "symmetry": "Ag", "relative_intensity": null, "raman_active": true, "kinetic_energy": "H 93%", "motion": "stretches C–H"}, {"frequency_cm-1": 3049, "symmetry": "Bg", "relative_intensity": null, "raman_active": true, "kinetic_energy": "H 93%", "motion": "stretches C–H"}, {"frequency_cm-1": 3062, "symmetry": "Bu (⊥ b)", "relative_intensity": 1, "raman_active": false, "kinetic_energy": "H 92%", "motion": "stretches C–H"}, {"frequency_cm-1": 3062, "symmetry": "Au (∥ b)", "relative_intensity": 0, "raman_active": false, "kinetic_energy": "H 92%", "motion": "stretches C–H"}, {"frequency_cm-1": 3092, "symmetry": "Ag", "relative_intensity": null, "raman_active": true, "kinetic_energy": "H 92%", "motion": "stretches C–H"}, {"frequency_cm-1": 3092, "symmetry": "Bg", "relative_intensity": null, "raman_active": true, "kinetic_energy": "H 92%", "motion": "stretches C–H"}, {"frequency_cm-1": 3093, "symmetry": "Bu (⊥ b)", "relative_intensity": 0, "raman_active": false, "kinetic_energy": "H 92%", "motion": "stretches C–H"}, {"frequency_cm-1": 3093, "symmetry": "Au (∥ b)", "relative_intensity": 0, "raman_active": false, "kinetic_energy": "H 92%", "motion": "stretches C–H"}, {"frequency_cm-1": 3225, "symmetry": "Ag", "relative_intensity": null, "raman_active": true, "kinetic_energy": "H 94%", "motion": "stretches O–H"}, {"frequency_cm-1": 3226, "symmetry": "Au (∥ b)", "relative_intensity": 1, "raman_active": false, "kinetic_energy": "H 94%", "motion": "stretches O–H"}, {"frequency_cm-1": 3228, "symmetry": "Bu (⊥ b)", "relative_intensity": 100, "raman_active": false, "kinetic_energy": "H 94%", "motion": "stretches O–H"}, {"frequency_cm-1": 3239, "symmetry": "Bg", "relative_intensity": null, "raman_active": true, "kinetic_energy": "H 94%", "motion": "stretches O–H"}, {"frequency_cm-1": 3478, "symmetry": "Ag", "relative_intensity": null, "raman_active": true, "kinetic_energy": "H 95%", "motion": "stretches O–H"}, {"frequency_cm-1": 3481, "symmetry": "Bg", "relative_intensity": null, "raman_active": true, "kinetic_energy": "H 95%", "motion": "stretches O–H"}, {"frequency_cm-1": 3482, "symmetry": "Au (∥ b)", "relative_intensity": 46, "raman_active": false, "kinetic_energy": "H 95%", "motion": "stretches O–H"}, {"frequency_cm-1": 3484, "symmetry": "Bu (⊥ b)", "relative_intensity": 3, "raman_active": false, "kinetic_energy": "H 95%", "motion": "stretches O–H"}, {"frequency_cm-1": 3542, "symmetry": "Ag", "relative_intensity": null, "raman_active": true, "kinetic_energy": "H 94%", "motion": "stretches O–H"}, {"frequency_cm-1": 3549, "symmetry": "Bg", "relative_intensity": null, "raman_active": true, "kinetic_energy": "H 94%", "motion": "stretches O–H"}, {"frequency_cm-1": 3554, "symmetry": "Au (∥ b)", "relative_intensity": 16, "raman_active": false, "kinetic_energy": "H 94%", "motion": "stretches O–H"}, {"frequency_cm-1": 3560, "symmetry": "Bu (⊥ b)", "relative_intensity": 11, "raman_active": false, "kinetic_energy": "H 94%", "motion": "stretches O–H"}, {"frequency_cm-1": 3625, "symmetry": "Bu (⊥ b)", "relative_intensity": 30, "raman_active": false, "kinetic_energy": "H 93%", "motion": "stretches O–H"}, {"frequency_cm-1": 3628, "symmetry": "Au (∥ b)", "relative_intensity": 29, "raman_active": false, "kinetic_energy": "H 93%", "motion": "stretches O–H antisymmetrically"}, {"frequency_cm-1": 3630, "symmetry": "Ag", "relative_intensity": null, "raman_active": true, "kinetic_energy": "H 93%", "motion": "stretches O–H"}, {"frequency_cm-1": 3635, "symmetry": "Bg", "relative_intensity": null, "raman_active": true, "kinetic_energy": "H 93%", "motion": "stretches O–H"}]}, "ground_state": {"method": "r²SCAN+rVV10", "program": "dft", "energy_above_hull_meV_per_atom": 71, "magnetic_order": "none"}, "notes_on_the_results": {"notes": ["The second strongest line, at 1561 cm⁻¹, is 90% as strong as the strongest, so a small error could make them change places.", "The Born charges, as means over directions and each element's atoms, are 2.57 for Sr, 0.34 for H, 0.78 for C and −1.35 for O. A line's dipole needn't follow from the mean Born charges, since their principal values run from −0.14 to 1.38 for H, from −0.52 to 2.88 for C and from −2.54 to −0.59 for O."]}, "run_times": {"this_property": ["r²SCAN+rVV10 finite-difference Γ-point phonons with their ground state (72 atoms, 18 k-points): 23 min on 16 vCPUs (AMD EPYC).", "r²SCAN DFPT permittivity and Born charges with their ground state (72 atoms, 18 k-points, further k-points of its own for the field's response): 36 s on 16 vCPUs (AMD EPYC).", "Together these used 6.2 vCPU-hours."]}}